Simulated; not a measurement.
{"formula": "CsLaSiSe4", "space_group": "P2_1", "property": "effective masses", "method": {"name": "r²SCAN+rVV10 without spin–orbit coupling or phonons, as the bare bands' conductivity masses, averaged over each edge's carriers at 300 K", "program": "The DFT code and BoltzTraP2 26.3.1", "known_error": "In our tests against HSE06 with spin–orbit coupling, r²SCAN's mean masses were 8% off for the electrons of 12 semiconductors and 13% off for the holes of nine, which were mostly too light."}, "notes": ["A carrier's mass is the harmonic mean over directions.", "The distance to the next band is the least at one k-point, among the states within 0.1 eV of the edge.", "Coordinates of k are in the reciprocal axes of the conventional cell.", "The remaining notes are on the crystal's structure and ground state.", "The gap in r²SCAN+rVV10 is typically 20 to 30% too narrow, by our tests."], "structure": {"cell": {"a": 6.723, "b": 7.081, "c": 9.772, "beta": 110.01}, "sites": [["Cs", "2a", 0.2275, 0, 0.4327], ["La", "2a", 0.2698, 0.9816, 0.9534], ["Si", "2a", 0.3018, 0.5112, 0.1789], ["Se", "2a", 0.109, 0.5074, 0.3265], ["Se", "2a", 0.0996, 0.5477, 0.9403], ["Se", "2a", 0.4604, 0.2526, 0.7775], ["Se", "2a", 0.5024, 0.2448, 0.2105]], "relaxed_in": "r²SCAN+rVV10", "starting_structure": "a calculated one from the Open Quantum Materials Database"}, "values": {"electron_mass_mₑ": 1.4, "electron_masses_by_direction_mₑ": {"along b": 0.72, "along a": 1.6, "normal to the ab plane": 7.5}, "electron_density_of_states_mass_mₑ": 2.3, "effective_density_of_conduction_states_at_300_K_per_cm3": 8.8e+19, "conduction_bottom_at": "near k = (0.39, 0, −0.25)", "distance_to_the_next_conduction_band_eV": 0.25, "hole_mass_mₑ": 0.86, "hole_masses_by_direction_mₑ": {"along b": 0.3, "at 2° from a": 5.9, "at 2° from the normal to the ab plane": 22}, "hole_density_of_states_mass_mₑ": 2.3, "effective_density_of_valence_states_at_300_K_per_cm3": 9e+19, "valence_top_at": "Γ", "distance_to_the_next_valence_band_eV": 0.05}, "ground_state": {"method": "r²SCAN+rVV10", "program": "dft", "energy_above_hull_meV_per_atom": 0, "magnetic_order": "none"}, "run_times": {"this_property": ["r²SCAN+rVV10 single point with band energies, 6 runs (14 atoms, 24 k-points): from 20 s (bands at 48 k-points) to 1.7 min (bands at 320 k-points) on 16 vCPUs, summing to 5.0 min.", "r²SCAN+rVV10 single point with band energies (14 atoms, 24 k-points, bands at 2 k-points): 21 s on 4 vCPUs (Intel Xeon).", "BoltzTraP2, band interpolation and Boltzmann transport (14 atoms, 8 bands, 727 irreducible k-points): 31 s on 4 vCPUs (AMD EPYC).", "Together these used 83 vCPU-minutes."]}}